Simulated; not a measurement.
{"formula": "Ba3Zr2S7", "space_group": "P4_2/mnm", "property": "the gap in a hybrid that is tuned to an exact condition in this crystal", "method": {"name": "an optimally tuned hybrid, starting from the crystal as relaxed in r²SCAN+rVV10", "program": "Our DFT code; Quantum ESPRESSO 7.5 and the patched development version 8.0dev_s227 for the tuning; Wannier90 4.0.3", "run_in": "an optimally tuned hybrid with spin–orbit coupling", "in_general": "It is a PBE-based variant of Wing et al.'s hybrid (arXiv:2012.03278). Exact exchange has a share 1/ε∞ at long range. At short range it is tuned until removing an electron from a valence Wannier function costs its level's depth. Elements beyond Ni bring spin–orbit coupling. On 16 simple solids' measured cells, ours missed measured gaps by 0.13 eV on average, 0.4 at worst, allowing for omitted zero-point motion. Quantum ESPRESSO gives the energies, Wannier90 the function, pydefect the images' term and our DFT code the bands. Our own scripts find the share and the function's level and spread, and take spin–orbit coupling and off-mesh edges from a simpler hybrid.", "caveats": ["With r²SCAN's permittivity in place of a hybrid's, this version's gaps lay 0.1 eV under the published method's on average in 16 solids, and 0.3 eV under at most."]}, "notes": ["The crystal as relaxed in r²SCAN+rVV10 was calculated, with no atom moved, in a hybrid based on PBE whose share of exact exchange changes smoothly with the distance between electrons, from one value to another, and is half-way at 1.3 Å. That distance, set by a range parameter of 0.2 per bohr, is held fixed. Quantum ESPRESSO and Wannier90 tuned the share, and our DFT code gave the bands.", "The share at short range was tuned on a Wannier function of the topmost isolated valence bands (21 per formula unit), the one whose mean level was highest in a first trial. Its centre is at S, and its spread is 2.66 Å²."], "values": {"band_gap_by_the_optimally_tuned_hybrid_in_eV": 1.92, "excess_of_the_least_direct_gap_over_the_band_gap_by_the_optimally_tuned_hybrid_in_eV": 0.07, "tuned_share_of_exact_exchange_at_short_range_in_%": 28.3, "spread_of_the_Wannier_function_that_it's_tuned_on_in_Å²": 2.66}, "structure": {"cell": {"a": 7.094, "c": 25.373}, "sites": [["Ba", "4f", 0.2455, 0.2455, 0], ["Ba", "8j", 0.2624, 0.2624, 0.1813], ["Zr", "8j", 0.2506, 0.2506, 0.4002], ["S", "4e", 0, 0, 0.1111], ["S", "4e", 0, 0, 0.4176], ["S", "4g", 0.2087, 0.7913, 0], ["S", "8h", 0, 0.5, 0.0956], ["S", "8j", 0.2174, 0.2174, 0.3019]], "relaxed_in": "r²SCAN+rVV10", "starting_structure": "a measured one from the Crystallography Open Database"}, "notes_on_the_results": {"notes": ["At long range the share is 14.4%, the inverse of the electronic permittivity, which by perturbation theory in r²SCAN is 6.94, the mean of the principal values 6.46, 7.19 and 7.19.", "In exact theory, taking an electron out of the highest filled level costs just that level's depth. A solid's bands are too spread out to show whether a hybrid obeys this, so it is asked of the function. In a cell of 96 atoms, with 0.12 eV added for the hole's periodic images, taking the electron out cost 0.04 eV more than the depth at a share of 26%, and 0.03 eV less than the depth at a share of 30%. A straight line through those gives the tuned share, 28.3%. An error of a tenth in the images' term would move that by 0.7 points.", "Band gap in the tuned hybrid, with spin–orbit coupling: 1.92 eV, indirect, from M to Γ. The least direct gap is 1.98 eV, at Γ. Without the coupling the band gap is the same."]}, "run_times": {"this_calculation": ["Our DFT code, r²SCAN DFPT permittivity and Born charges with their ground state (48 atoms, 18 k-points, further k-points of its own for the field's response): 3.0 min on 16 vCPUs (AMD EPYC).", "pydefect, image-charge correction: 2 s on 4 vCPUs (AMD EPYC).", "Our DFT code, PBE-based global hybrid single point with band energies (48 atoms, 9 k-points, bands at 6 k-points): 7.8 min on 32 vCPUs (Intel Xeon).", "Our DFT code, range-separated hybrid single point (48 atoms, 9 k-points): 2.5 min on 32 vCPUs (Intel Xeon).", "Our DFT code, r²SCAN+SOC single point with band energies (48 atoms, 9 k-points, with a search for the band edges over many further k-points): 1.7 min on 16 vCPUs (Intel Xeon).", "Our DFT code, PBE-based global hybrid+SOC single point with band energies (48 atoms, 9 k-points, bands at 1 k-point): 1.8 h on 8 vCPUs (AMD EPYC)."]}}